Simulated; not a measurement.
{"material": "monolayer phosphorene on MoSi₂(110)", "family": "contacts to monolayer semiconductors", "design": {"channel": "phosphorene", "contact": "MoSi2", "face": null}, "system": "monolayer phosphorene on MoSi₂(110)", "channel": "phosphorene", "contact": "MoSi₂", "contact_structure": "C11b", "contact_face": "(110)", "method": "One unstrained sheet on a slab of the contact, relaxed in r²SCAN+rVV10 by our DFT code, with 0.1 eV of Gaussian smearing, from a structure that the learned potential PET-MAD had chosen and relaxed. The free sheet's HSE06 band edges, with spin–orbit shifts from r²SCAN in VASP, are placed by the electrostatic potential at the sheet's innermost atoms. The values are the cells' weighted mean.", "check_against_measurements": {"summary": "Against published spectra of 18 monolayers on clean conductors (such as those of Bruix et al.), hole barriers were 0.20 eV off (root mean square, and 0.64 at worst), and the change from one channel to another 0.13 eV off, while three monolayer transistors' electron barriers (Xing et al. and Liu et al.) were 0.16 to 0.63 eV under the calculated ones. The change from one contact to another is much less sure: in those spectra it was 0.23 eV off, no better than predicting no change (0.20), and in devices, mostly of thicker flakes that were calculated as one sheet, it was 0.34 eV off against 0.42, a gain that rests on one laboratory's series, with only 5 of 14 large calculated changes measured at half their size or more. One more measured contact gave no result, as its relaxation didn't settle. A later comparison, with one spectrum each of MoSSe, WSSe, PtTe₂, phosphorene, arsenene and PbI₂ (such as that of Sakano et al.), was worse: their hole barriers were 0.38 eV off (0.73 for phosphorene), and a change of channel 0.41 eV, against 0.73 for predicting none. Beyond those, only the dichalcogenides of Mo and W, PtSe₂, InSe and GaSe were compared. The other properties, the metallic compounds and most of the other contacts weren't.", "properties": {"electron barrier": {"bar": "missed, with an error of 0.23 eV in a change of contact in spectra, against 0.20 for predicting no change, though it met the bar in devices and, over all the spectra, for a change of channel", "least_change_taken_as_resolved": "0.45 eV"}, "hole barrier": {"bar": "missed, with an error of 0.23 eV in a change of contact in spectra, against 0.20 for predicting no change, though it met the bar in devices and, over all the spectra, for a change of channel", "least_change_taken_as_resolved": "0.45 eV"}}, "failed": {"a barrier's change between two contacts, against spectra": "an error in a change of 0.23 eV, against a bar of 0.40 and 0.20 for predicting no change, though it beat that against devices"}}, "limits": "This is an ideal, clean and static contact to an undoped sheet, unlike a metal that is evaporated straight onto one. The free sheet's edges are moved rigidly, which leaves out the contact's screening of the gap and the mixing of their states. Barriers read from transistors can be far lower. Only pure Fe, Co and Ni have spin, and no charge density wave is looked for, though a contact's free top layer can relax into one. The sheet can shift one thin slab's work function by up to about 0.3 eV.", "caution": "Some of these results are doubtful; see the notes after them.", "definitions": "The electron barrier is the sheet's conduction edge less the Fermi level, and the hole barrier the Fermi level less its valence edge. The spacing is between the two facing planes of atoms. The work of separation parts the two without letting either relax.", "free_sheet": {"structure": "black phosphorus", "lattice_A": [3.287, 4.587], "ionisation_energy_eV": 5.432, "electron_affinity_eV": 3.915}, "values": {"electron_barrier_eV": 0.524, "hole_barrier_eV": 0.994, "work_function_of_slab_underside_eV": 4.094, "vacuum_level_change_on_adding_sheet_eV": 0.476, "rigid_work_of_separation_J_per_m2": 1.673, "spacing_between_outer_planes_A": 2.477}, "cells": [{"contact_thickness": "4 planes", "contact_strains": [0.0146, -0.0181], "area_A2": 105.52, "weight": 0.5, "values": {"electron_barrier_eV": 0.539, "hole_barrier_eV": 0.978, "work_function_of_slab_underside_eV": 4.101, "vacuum_level_change_on_adding_sheet_eV": 0.487, "rigid_work_of_separation_J_per_m2": 1.655, "spacing_between_outer_planes_A": 2.477}, "largest_force_eV_per_A": 0.034, "structure_from_learned_potential": {"cell_A": [[0.0, 4.587, 0.0], [-23.006, 0.0, 0.0], [0.0, 0.0, 25.608]], "symbols": ["P", "P", "P", "P", "P", "P", "P", "P", "P", "P", "P", "P", "P", "P", "P", "P", "P", "P", "P", "P", "P", "P", "P", "P", "P", "P", "P", "P", "Mo", "Mo", "Mo", "Mo", "Mo", "Mo", "Si", "Si", "Si", "Si", "Si", "Si", "Si", "Si", "Si", "Si", "Si", "Si", "Mo", "Mo", "Mo", "Mo", "Mo", "Mo", "Si", "Si", "Si", "Si", "Si", "Si", "Si", "Si", "Si", "Si", "Si", "Si", "Mo", "Mo", "Mo", "Mo", "Mo", "Mo", "Si", "Si", "Si", "Si", "Si", "Si", "Si", "Si", "Si", "Si", "Si", "Si", "Mo", "Mo", "Mo", "Mo", "Mo", "Mo", "Si", "Si", "Si", "Si", "Si", "Si", "Si", "Si", "Si", "Si", "Si", "Si"], "positions_A": [[-41.05, 2.693, 18.058], [-39.462, 4.195, 18.051], [-39.255, 5.124, 15.965], [-41.259, 6.355, 15.968], [-37.829, 2.792, 18.479], [-36.127, 4.211, 18.608], [-36.124, 4.964, 16.518], [-37.624, 6.541, 16.412], [-34.506, 2.73, 18.408], [-32.887, 4.212, 18.607], [-32.894, 4.963, 16.516], [-34.508, 6.439, 16.267], [-31.186, 2.793, 18.474], [-29.55, 4.194, 18.053], [-29.758, 5.12, 15.964], [-31.388, 6.538, 16.405], [-27.964, 2.69, 18.056], [-26.325, 4.088, 18.47], [-26.128, 4.927, 16.404], [-27.757, 6.347, 15.964], [-24.625, 2.667, 18.604], [-23.005, 4.15, 18.399], [-23.006, 5.034, 16.266], [-24.624, 6.503, 16.51], [-21.383, 2.671, 18.603], [-19.684, 4.091, 18.471], [-19.88, 4.933, 16.404], [-21.387, 6.504, 16.51], [0.0, -0.002, 13.804], [-3.911, 2.263, 13.731], [-7.59, 0.03, 13.729], [-11.503, 2.297, 13.805], [-15.415, 0.03, 13.731], [-19.094, 2.264, 13.73], [-20.427, -0.04, 13.84], [-1.284, 2.311, 13.823], [-5.075, -0.046, 13.67], [-8.923, 2.341, 13.845], [-12.789, -0.012, 13.823], [-16.578, 2.344, 13.672], [-17.93, -0.046, 13.668], [-21.719, 2.31, 13.827], [-2.579, -0.041, 13.839], [-6.426, 2.344, 13.67], [-10.216, -0.012, 13.825], [-14.082, 2.336, 13.84], [0.0, 2.293, 11.524], [-3.834, 0.0, 11.524], [-7.669, 2.293, 11.524], [-11.503, 0.0, 11.524], [-15.338, 2.293, 11.524], [-19.172, 0.0, 11.524], [-20.436, 2.293, 11.522], [-1.264, 0.0, 11.522], [-5.098, 2.293, 11.522], [-8.932, 0.0, 11.522], [-12.767, 2.293, 11.522], [-16.601, 0.0, 11.522], [-17.909, 2.293, 11.522], [-21.743, 0.0, 11.522], [-2.571, 2.293, 11.522], [-6.405, 0.0, 11.522], [-10.24, 2.293, 11.522], [-14.074, 0.0, 11.522], [0.0, 0.0, 9.27], [-3.834, 2.293, 9.27], [-7.669, 0.0, 9.27], [-11.503, 2.293, 9.27], [-15.338, 0.0, 9.27], [-19.172, 2.293, 9.27], [-20.436, 0.0, 9.242], [-1.264, 2.293, 9.242], [-5.098, 0.0, 9.242], [-8.932, 2.293, 9.242], [-12.767, 0.0, 9.242], [-16.601, 2.293, 9.242], [-17.909, 0.0, 9.242], [-21.743, 2.293, 9.242], [-2.571, 0.0, 9.242], [-6.405, 2.293, 9.242], [-10.24, 0.0, 9.242], [-14.074, 2.293, 9.242], [-23.006, 2.293, 7.076], [-3.834, 0.0, 7.076], [-7.669, 2.293, 7.076], [-11.503, 0.0, 7.076], [-15.338, 2.293, 7.076], [-19.172, 0.0, 7.076], [-20.436, 2.293, 7.0], [-1.264, 0.0, 7.0], [-5.098, 2.293, 7.0], [-8.932, 0.0, 7.0], [-12.767, 2.293, 7.0], [-16.601, 0.0, 7.0], [-17.909, 2.293, 7.0], [-21.743, 0.0, 7.0], [-2.571, 2.293, 7.0], [-6.405, 0.0, 7.0], [-10.24, 2.293, 7.0], [-14.074, 0.0, 7.0]]}, "structure_after_dft": {"cell_A": [[0.0, 4.587, 0.0], [-23.006, 0.0, 0.0], [0.0, 0.0, 25.608]], "symbols": ["P", "P", "P", "P", "P", "P", "P", "P", "P", "P", "P", "P", "P", "P", "P", "P", "P", "P", "P", "P", "P", "P", "P", "P", "P", "P", "P", "P", "Mo", "Mo", "Mo", "Mo", "Mo", "Mo", "Si", "Si", "Si", "Si", "Si", "Si", "Si", "Si", "Si", "Si", "Si", "Si", "Mo", "Mo", "Mo", "Mo", "Mo", "Mo", "Si", "Si", "Si", "Si", "Si", "Si", "Si", "Si", "Si", "Si", "Si", "Si", "Mo", "Mo", "Mo", "Mo", "Mo", "Mo", "Si", "Si", "Si", "Si", "Si", "Si", "Si", "Si", "Si", "Si", "Si", "Si", "Mo", "Mo", "Mo", "Mo", "Mo", "Mo", "Si", "Si", "Si", "Si", "Si", "Si", "Si", "Si", "Si", "Si", "Si", "Si"], "positions_A": [[-41.066, 2.685, 18.054], [-39.461, 4.196, 18.055], [-39.265, 5.098, 15.95], [-41.26, 6.368, 15.949], [-37.806, 2.782, 18.432], [-36.133, 4.214, 18.622], [-36.07, 4.96, 16.508], [-37.615, 6.498, 16.35], [-34.512, 2.724, 18.469], [-32.89, 4.214, 18.622], [-32.954, 4.959, 16.508], [-34.512, 6.497, 16.293], [-31.218, 2.781, 18.432], [-29.563, 4.194, 18.054], [-29.759, 5.098, 15.949], [-31.41, 6.497, 16.35], [-27.958, 2.684, 18.055], [-26.303, 4.097, 18.431], [-26.113, 4.968, 16.349], [-27.763, 6.368, 15.95], [-24.631, 2.665, 18.62], [-23.009, 4.155, 18.468], [-23.008, 4.969, 16.292], [-24.568, 6.505, 16.506], [-21.387, 2.666, 18.62], [-19.714, 4.098, 18.432], [-19.905, 4.969, 16.35], [-21.45, 6.506, 16.507], [-0.0, 0.036, 13.778], [-3.907, 2.28, 13.726], [-7.596, 0.013, 13.724], [-11.503, 2.256, 13.779], [-15.411, 0.013, 13.725], [-19.099, 2.28, 13.725], [-20.427, -0.032, 13.915], [-1.284, 2.332, 13.863], [-5.068, -0.032, 13.685], [-8.923, 2.325, 13.915], [-12.787, -0.04, 13.863], [-16.572, 2.325, 13.685], [-17.938, -0.032, 13.684], [-21.722, 2.332, 13.864], [-2.579, -0.031, 13.914], [-6.435, 2.326, 13.684], [-10.219, -0.039, 13.864], [-14.083, 2.325, 13.915], [0.0, 2.293, 11.505], [-3.834, 0.0, 11.505], [-7.669, 2.293, 11.505], [-11.503, 0.0, 11.505], [-15.338, 2.293, 11.505], [-19.172, 0.0, 11.505], [-20.436, 2.293, 11.537], [-1.264, 0.0, 11.537], [-5.098, 2.293, 11.537], [-8.932, 0.0, 11.537], [-12.767, 2.293, 11.537], [-16.601, 0.0, 11.537], [-17.909, 2.293, 11.537], [-21.743, 0.0, 11.537], [-2.571, 2.293, 11.537], [-6.405, 0.0, 11.537], [-10.24, 2.293, 11.537], [-14.074, 0.0, 11.537], [0.0, 0.0, 9.268], [-3.834, 2.293, 9.268], [-7.669, 0.0, 9.268], [-11.503, 2.293, 9.268], [-15.338, 0.0, 9.268], [-19.172, 2.293, 9.268], [-20.436, 0.0, 9.249], [-1.264, 2.293, 9.249], [-5.098, 0.0, 9.249], [-8.932, 2.293, 9.249], [-12.767, 0.0, 9.249], [-16.601, 2.293, 9.249], [-17.909, 0.0, 9.249], [-21.743, 2.293, 9.249], [-2.571, 0.0, 9.249], [-6.405, 2.293, 9.249], [-10.24, 0.0, 9.249], [-14.074, 2.293, 9.249], [-23.006, 2.293, 7.065], [-3.834, 0.0, 7.065], [-7.669, 2.293, 7.065], [-11.503, 0.0, 7.065], [-15.338, 2.293, 7.065], [-19.172, 0.0, 7.065], [-20.436, 2.293, 7.019], [-1.264, 0.0, 7.019], [-5.098, 2.293, 7.019], [-8.932, 0.0, 7.019], [-12.767, 2.293, 7.019], [-16.601, 0.0, 7.019], [-17.909, 2.293, 7.019], [-21.743, 0.0, 7.019], [-2.571, 2.293, 7.019], [-6.405, 0.0, 7.019], [-10.24, 2.293, 7.019], [-14.074, 0.0, 7.019]]}}, {"contact_thickness": "5 planes", "contact_strains": [0.0146, -0.0181], "area_A2": 105.52, "weight": 0.5, "values": {"electron_barrier_eV": 0.508, "hole_barrier_eV": 1.009, "work_function_of_slab_underside_eV": 4.087, "vacuum_level_change_on_adding_sheet_eV": 0.465, "rigid_work_of_separation_J_per_m2": 1.692, "spacing_between_outer_planes_A": 2.476}, "largest_force_eV_per_A": 0.035, "structure_from_learned_potential": {"cell_A": [[0.0, 4.587, 0.0], [-23.006, 0.0, 0.0], [0.0, 0.0, 27.88]], "symbols": ["P", "P", "P", "P", "P", "P", "P", "P", "P", "P", "P", "P", "P", "P", "P", "P", "P", "P", "P", "P", "P", "P", "P", "P", "P", "P", "P", "P", "Mo", "Mo", "Mo", "Mo", "Mo", "Mo", "Si", "Si", "Si", "Si", "Si", "Si", "Si", "Si", "Si", "Si", "Si", "Si", "Mo", "Mo", "Mo", "Mo", "Mo", "Mo", "Si", "Si", "Si", "Si", "Si", "Si", "Si", "Si", "Si", "Si", "Si", "Si", "Mo", "Mo", "Mo", "Mo", "Mo", "Mo", "Si", "Si", "Si", "Si", "Si", "Si", "Si", "Si", "Si", "Si", "Si", "Si", "Mo", "Mo", "Mo", "Mo", "Mo", "Mo", "Si", "Si", "Si", "Si", "Si", "Si", "Si", "Si", "Si", "Si", "Si", "Si", "Mo", "Mo", "Mo", "Mo", "Mo", "Mo", "Si", "Si", "Si", "Si", "Si", "Si", "Si", "Si", "Si", "Si", "Si", "Si"], "positions_A": [[-19.681, 0.5, 20.746], [-18.045, 1.9, 20.322], [-18.256, 2.826, 18.232], [-19.886, 4.243, 18.679], [-16.46, 0.397, 20.322], [-14.821, 1.795, 20.74], [-14.622, 2.636, 18.678], [-16.253, 4.054, 18.231], [-13.12, 0.374, 20.875], [-11.501, 1.858, 20.673], [-11.502, 2.74, 18.537], [-13.119, 4.211, 18.782], [-9.88, 0.378, 20.876], [-8.179, 1.798, 20.743], [-8.378, 2.641, 18.678], [-9.884, 4.211, 18.784], [-6.538, 0.4, 20.326], [-4.951, 1.901, 20.318], [-4.744, 2.831, 18.232], [-6.75, 4.062, 18.235], [-3.318, 0.499, 20.749], [-1.616, 1.918, 20.879], [-1.612, 2.67, 18.79], [-3.112, 4.245, 18.685], [0.004, 0.436, 20.682], [1.623, 1.917, 20.88], [1.616, 2.669, 18.79], [0.003, 4.146, 18.538], [0.001, 0.002, 16.074], [-3.912, 2.323, 15.997], [-7.59, -0.03, 15.997], [-11.503, 2.291, 16.073], [-15.414, -0.031, 15.998], [-19.094, 2.323, 15.996], [-20.424, 0.047, 16.128], [-1.285, 2.28, 16.105], [-5.074, 0.051, 15.947], [-8.921, 2.252, 16.123], [-12.787, 0.017, 16.105], [-16.578, 2.246, 15.944], [-17.93, 0.05, 15.945], [-21.72, 2.28, 16.105], [-2.581, 0.043, 16.124], [-6.427, 2.246, 15.944], [-10.216, 0.016, 16.108], [-14.084, 2.251, 16.123], [0.0, 2.293, 13.789], [-3.834, 0.0, 13.789], [-7.669, 2.293, 13.789], [-11.503, 0.0, 13.789], [-15.338, 2.293, 13.789], [-19.172, 0.0, 13.789], [-20.436, 2.293, 13.795], [-1.264, 0.0, 13.795], [-5.098, 2.293, 13.795], [-8.932, 0.0, 13.795], [-12.767, 2.293, 13.795], [-16.601, 0.0, 13.795], [-17.909, 2.293, 13.795], [-21.743, 0.0, 13.795], [-2.571, 2.293, 13.795], [-6.405, 0.0, 13.795], [-10.24, 2.293, 13.795], [-14.074, 0.0, 13.795], [0.0, 0.0, 11.532], [-3.834, 2.293, 11.532], [-7.669, 0.0, 11.532], [-11.503, 2.293, 11.532], [-15.338, 0.0, 11.532], [-19.172, 2.293, 11.532], [-20.436, 0.0, 11.522], [-1.264, 2.293, 11.522], [-5.098, 0.0, 11.522], [-8.932, 2.293, 11.522], [-12.767, 0.0, 11.522], [-16.601, 2.293, 11.522], [-17.909, 0.0, 11.522], [-21.743, 2.293, 11.522], [-2.571, 0.0, 11.522], [-6.405, 2.293, 11.522], [-10.24, 0.0, 11.522], [-14.074, 2.293, 11.522], [-23.006, 2.293, 9.278], [-3.834, 0.0, 9.278], [-7.669, 2.293, 9.278], [-11.503, 0.0, 9.278], [-15.338, 2.293, 9.278], [-19.172, 0.0, 9.278], [-20.436, 2.293, 9.245], [-1.264, 0.0, 9.245], [-5.098, 2.293, 9.245], [-8.932, 0.0, 9.245], [-12.767, 2.293, 9.245], [-16.601, 0.0, 9.245], [-17.909, 2.293, 9.245], [-21.743, 0.0, 9.245], [-2.571, 2.293, 9.245], [-6.405, 0.0, 9.245], [-10.24, 2.293, 9.245], [-14.074, 0.0, 9.245], [0.0, 0.0, 7.081], [-3.834, 2.293, 7.081], [-7.669, 0.0, 7.081], [-11.503, 2.293, 7.081], [-15.338, 0.0, 7.081], [-19.172, 2.293, 7.081], [-20.436, 0.0, 7.0], [-1.264, 2.293, 7.0], [-5.098, 0.0, 7.0], [-8.932, 2.293, 7.0], [-12.767, 0.0, 7.0], [-16.601, 2.293, 7.0], [-17.909, 0.0, 7.0], [-21.743, 2.293, 7.0], [-2.571, 0.0, 7.0], [-6.405, 2.293, 7.0], [-10.24, 0.0, 7.0], [-14.074, 2.293, 7.0]]}, "structure_after_dft": {"cell_A": [[0.0, 4.587, 0.0], [-23.006, 0.0, 0.0], [0.0, 0.0, 27.88]], "symbols": ["P", "P", "P", "P", "P", "P", "P", "P", "P", "P", "P", "P", "P", "P", "P", "P", "P", "P", "P", "P", "P", "P", "P", "P", "P", "P", "P", "P", "Mo", "Mo", "Mo", "Mo", "Mo", "Mo", "Si", "Si", "Si", "Si", "Si", "Si", "Si", "Si", "Si", "Si", "Si", "Si", "Mo", "Mo", "Mo", "Mo", "Mo", "Mo", "Si", "Si", "Si", "Si", "Si", "Si", "Si", "Si", "Si", "Si", "Si", "Si", "Mo", "Mo", "Mo", "Mo", "Mo", "Mo", "Si", "Si", "Si", "Si", "Si", "Si", "Si", "Si", "Si", "Si", "Si", "Si", "Mo", "Mo", "Mo", "Mo", "Mo", "Mo", "Si", "Si", "Si", "Si", "Si", "Si", "Si", "Si", "Si", "Si", "Si", "Si", "Mo", "Mo", "Mo", "Mo", "Mo", "Mo", "Si", "Si", "Si", "Si", "Si", "Si", "Si", "Si", "Si", "Si", "Si", "Si"], "positions_A": [[-19.714, 0.49, 20.699], [-18.059, 1.902, 20.317], [-18.257, 2.804, 18.214], [-19.904, 4.204, 18.619], [-16.454, 0.391, 20.317], [-14.799, 1.802, 20.699], [-14.61, 2.675, 18.618], [-16.257, 4.075, 18.214], [-13.128, 0.368, 20.889], [-11.505, 1.857, 20.733], [-11.505, 2.669, 18.561], [-13.061, 4.206, 18.777], [-9.881, 0.369, 20.889], [-8.211, 1.803, 20.699], [-8.4, 2.676, 18.618], [-9.949, 4.207, 18.777], [-6.555, 0.392, 20.317], [-4.95, 1.903, 20.318], [-4.753, 2.805, 18.215], [-6.752, 4.076, 18.214], [-3.295, 0.491, 20.7], [-1.625, 1.925, 20.891], [-1.557, 2.673, 18.779], [-3.106, 4.205, 18.619], [-0.002, 0.435, 20.734], [1.622, 1.924, 20.89], [1.554, 2.672, 18.779], [-0.001, 4.21, 18.561], [-0.0, -0.037, 16.049], [-3.908, 2.307, 15.993], [-7.596, -0.014, 15.993], [-11.503, 2.33, 16.048], [-15.411, -0.014, 15.993], [-19.099, 2.307, 15.992], [-20.428, 0.032, 16.184], [-1.286, 2.255, 16.134], [-5.069, 0.033, 15.956], [-8.926, 2.262, 16.183], [-12.789, 0.038, 16.134], [-16.572, 2.26, 15.955], [-17.937, 0.033, 15.955], [-21.72, 2.255, 16.134], [-2.578, 0.032, 16.184], [-6.434, 2.26, 15.955], [-10.217, 0.038, 16.134], [-14.081, 2.262, 16.183], [0.0, 2.293, 13.778], [-3.834, 0.0, 13.778], [-7.669, 2.293, 13.778], [-11.503, 0.0, 13.778], [-15.338, 2.293, 13.778], [-19.172, 0.0, 13.778], [-20.436, 2.293, 13.804], [-1.264, 0.0, 13.804], [-5.098, 2.293, 13.804], [-8.932, 0.0, 13.804], [-12.767, 2.293, 13.804], [-16.601, 0.0, 13.804], [-17.909, 2.293, 13.804], [-21.743, 0.0, 13.804], [-2.571, 2.293, 13.804], [-6.405, 0.0, 13.804], [-10.24, 2.293, 13.804], [-14.074, 0.0, 13.804], [0.0, 0.0, 11.522], [-3.834, 2.293, 11.522], [-7.669, 0.0, 11.522], [-11.503, 2.293, 11.522], [-15.338, 0.0, 11.522], [-19.172, 2.293, 11.522], [-20.436, 0.0, 11.537], [-1.264, 2.293, 11.537], [-5.098, 0.0, 11.537], [-8.932, 2.293, 11.537], [-12.767, 0.0, 11.537], [-16.601, 2.293, 11.537], [-17.909, 0.0, 11.537], [-21.743, 2.293, 11.537], [-2.571, 0.0, 11.537], [-6.405, 2.293, 11.537], [-10.24, 0.0, 11.537], [-14.074, 2.293, 11.537], [-23.006, 2.293, 9.277], [-3.834, 0.0, 9.277], [-7.669, 2.293, 9.277], [-11.503, 0.0, 9.277], [-15.338, 2.293, 9.277], [-19.172, 0.0, 9.277], [-20.436, 2.293, 9.254], [-1.264, 0.0, 9.254], [-5.098, 2.293, 9.254], [-8.932, 0.0, 9.254], [-12.767, 2.293, 9.254], [-16.601, 0.0, 9.254], [-17.909, 2.293, 9.254], [-21.743, 0.0, 9.254], [-2.571, 2.293, 9.254], [-6.405, 0.0, 9.254], [-10.24, 2.293, 9.254], [-14.074, 0.0, 9.254], [0.0, 0.0, 7.075], [-3.834, 2.293, 7.075], [-7.669, 0.0, 7.075], [-11.503, 2.293, 7.075], [-15.338, 0.0, 7.075], [-19.172, 2.293, 7.075], [-20.436, 0.0, 7.022], [-1.264, 2.293, 7.022], [-5.098, 0.0, 7.022], [-8.932, 2.293, 7.022], [-12.767, 0.0, 7.022], [-16.601, 2.293, 7.022], [-17.909, 0.0, 7.022], [-21.743, 2.293, 7.022], [-2.571, 0.0, 7.022], [-6.405, 2.293, 7.022], [-10.24, 0.0, 7.022], [-14.074, 2.293, 7.022]]}}], "notes_on_the_results": {"notes": ["in the first cell, the atoms of the sheet's lowest plane lie from 2.15 to 2.71 Å over the contact's top plane, and the barriers are means over places that differ by up to 0.13 eV", "in the second cell, the atoms of the sheet's lowest plane lie from 2.15 to 2.71 Å over the contact's top plane, and the barriers are means over places that differ by up to 0.12 eV", "the sheet is chemically bound, by over 1 J/m², so mixed states may lie in its gap, and the barriers only say where the free sheet's edges would lie"]}, "run_times": ["starting structure from the learned potential PET-MAD, 2 runs (100 to 118 atoms): 53 to 114 s each on 16 vCPUs (AMD EPYC).", "r²SCAN+rVV10 relaxation in our DFT code, 2 runs (100 to 118 atoms): 210 to 616 s each on 60 vCPUs (AMD EPYC, Intel Xeon).", "r²SCAN+rVV10 single point in our DFT code, 2 runs (100 to 118 atoms): 121 to 172 s each on 60 vCPUs (AMD EPYC).", "r²SCAN+rVV10 single points on the whole and its two parts in our DFT code, 2 runs (100 to 118 atoms): 167 to 666 s each on 60 vCPUs (AMD EPYC)."]}